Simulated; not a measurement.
{"formula": "Cu2GaAlSe2S2", "space_group": "C2", "property": "point defect", "of": {"defect": "F on Se's site"}, "method": {"name": "r²SCAN supercell at one k-point, searched from several starting structures in PBEsol, corrected for its size, and set against HSE06's band edges", "program": "VASP 6.6.1, with our DFT code for the band edges and the permittivity, and pydefect 0.10.1 for the correction"}, "notes": ["Charges from +1 to −1 were calculated, in a supercell of 48 atoms whose images lie 10.2 Å apart. There, at one mean-value k-point, away from Γ, VASP relaxed eleven defect structures with PBEsol, and then, with r²SCAN, the best at each charge that the defect held. A relaxation stops, often at its first step in the second functional, once it is predicted to gain under 4 meV more in the first or 8 meV in the second, and that gain is counted. One that runs out of steps may have up to 50 meV left. The size correction (after Kumagai and Oba) uses a static permittivity of 9.2 to 9.9 by axis.", "F₂ is taken as no richer than at 1000 K and 1 bar, and all else is at 0 K.", "Only the nearest neighbours are listed, so longer bonds may be left out.", "The remaining notes are on the crystal's structure and ground state.", "r²SCAN puts Cu's and Ag's filled d levels too high, so such a compound's gap is typically 0.6 to 1.1 eV too narrow, and can close."], "values": {"host_band_gap_eV": 2.17, "stable_charges": [1, -1], "further_charges_may_be_stable": true, "transition_levels": [{"charges": "+1/-1", "above_valence_band_eV": 1.09, "below_conduction_band_eV": 1.08}], "formation_energy_with_fermi_level_at_valence_band_top_eV": {"+1": 1.05, "0": 2.24, "-1": 3.23}, "formation_energy_with_fermi_level_in_mid_gap_eV": 2.13, "growth_for_these_energies": {"favours_the_defect": "most", "chemical_potentials_from_elements_at_0_K_eV": {"F": -4.66, "Se": -0.91}, "in_equilibrium_with": ["the phases into which the crystal would decompose, in its place", "elemental Cu", "solid CuAlS₂ from the Materials Project", "solid CuGaSe₂ from the Materials Project", "solid AlF₃ from the Materials Project", "solid GaSe from the Materials Project", "solid CuGaS₂ from the Materials Project"]}}, "structure": {"cell": {"a": 7.705, "b": 10.788, "c": 5.462, "beta": 135.1}, "sites": [["Cu", "2a", 0, 0, 0], ["Cu", "2b", 0, 0.2795, 0.5], ["Ga", "2a", 0, 0.5131, 0], ["Al", "2b", 0, 0.7711, 0.5], ["Se", "4c", 0.2442, 0.1417, 0.9971], ["S", "4c", 0.249, 0.8897, 0.5072]], "relaxed_in": "r²SCAN", "starting_structure": "a calculated one from the Materials Project"}, "ground_state": {"method": "r²SCAN", "program": "our DFT code", "energy_above_hull_meV_per_atom": 30, "magnetic_order": "none"}, "notes_on_the_results": {"notes": ["Aligned by the mean electrostatic potential, HSE06's valence-band top lies 0.70 eV below r²SCAN's, and its conduction-band bottom 0.13 eV above r²SCAN's, whose gap is 1.34 eV with the supercell's settings. Unless it is said below, a deep level stays put while those edges move, so its depth changes by that edge's shift.", "The level (+1/−1) takes more than one electron at once, but there the charge 0 lies 0.10 eV higher, so near that a negative U isn't shown.", "At a charge of +1, it has 1 Al at 1.77 Å and 1 Ga at 2.20 Å, where Se had 1 Al at 2.39 Å, 1 Ga at 2.40 Å and 2 Cu at 2.43 Å (of which 2 Cu are now 3.45 to 3.57 Å away), and lies 0.9 Å off the site. At a charge of −1, it has 1 Al at 1.69 Å and 1 Cu at 2.51 Å, where Se had 1 Al at 2.39 Å, 1 Ga at 2.40 Å and 2 Cu at 2.43 Å (of which 1 Cu is now 3.10 Å away and 1 Ga is now 2.79 Å away), and lies 1.1 Å off the site, and one Ga atom has moved 0.8 Å towards the defect's site.", "These energies put the crystal 30 meV per atom above its competing phases of other formulas, which is within the functional's error, so it is taken as level with them, which narrows the chemical potentials' range or fixes them.", "The following capture's numbers are only for information, and aren't settled, since its level may in truth be shallow. At a charge of 0 the defect can capture an electron from the conduction-band bottom, which frees 1.18 eV. The atoms then move, by 9.5 amu^½ Å in mass-weighted distance, and give 1.05 eV to phonons, so the emission peaks at 0.14 eV. Of that relaxation, 0.08 eV is the correction for the cell's size, mostly for the ions' polarisation beyond it. The motion and its forces are only those within the cell. By the forces that set off that motion, the phonons' mean energy is 22 meV, and so the Huang–Rhys factor is 47. That makes the band 0.36 eV wide at half its height in the cold, and 0.56 eV at 300 K. The two states' parabolas cross 0.00 eV up, which is the classical barrier to capture without light. Any error in HSE06's gap passes into these energies. This capture is at the level (0/−1), 0.99 eV above the valence-band top and 1.18 eV below the conduction-band bottom. That isn't among the levels above, since the state at a charge of 0 misses being stable by 0.10 eV where it comes nearest. In that state, with one unpaired electron and 42% of the atoms' spin on one Ga, it has 1 Al at 1.70 Å, where Se had 1 Al at 2.39 Å, 1 Ga at 2.40 Å and 2 Cu at 2.43 Å (of which 2 Cu are now 2.80 to 3.44 Å away and 1 Ga is now 2.64 Å away), and lies 0.8 Å off the site."], "on_the_method": {"known_error": "Twenty donors' levels were 0.15 eV from measured ones on average, but the seven deeper than 0.1 eV were 0.4 off and the worst 1.4; formation energies were 0.5 eV off for Schottky and Frenkel pairs, nearly all in halides, and a like calculation of neutral oxygen vacancies was 0.8 eV off."}}, "run_times": {"this_property": ["Our DFT code, r²SCAN single point (8 atoms, 75 k-points): 11 s on 4 vCPUs (Intel Xeon 6975P-C).", "Our DFT code, HSE06 single point with band energies (8 atoms, 112 k-points, bands at 3 k-points): 2.0 min on 16 vCPUs (AMD EPYC).", "Our DFT code, r²SCAN single point with band energies (8 atoms, 128 k-points, bands at 4 k-points): 14 s on 4 vCPUs (AMD EPYC).", "Our DFT code, r²SCAN DFPT Γ-point phonons, permittivity and Born charges with their ground state (8 atoms, 128 k-points, further k-points of its own for the field's response): 93 s on 16 vCPUs (AMD EPYC).", "pydefect, finite-size charge corrections, 15 runs: 2 to 4 s each on 4 vCPUs (AMD EPYC), summing to 42 s.", "Its runs, timed or not, include those on the perfect crystal, and any on an element, but not those behind its hull of competing phases."]}}